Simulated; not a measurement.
{"step": "MoO2(acac)2* → MoO(acac)2* + O*", "covered_by": "C2H5*, 6 in the cell, or 3.4 a nm²", "abbreviations": {"acac": "acetylacetonate, C5H7O2"}, "face": "Mo(110)", "about": "Part of a network of reactions for the thermal atomic layer deposition of Mo on itself. The slab was cut from the crystal at rev-vdW-DF2's lattice (a = 3.149 Å), and is 6.7 Å thick, with its lowest 50% of atoms held. In rev-vdW-DF2's tests of this slab with Cl, CO and an adatom, a finer k-mesh than the energies' moved an energy of adsorption by up to 0.03 eV (1.5%), a wider cell (where the site was the same) by 0.02 eV (0.8%), and more held layers by 0.02 eV (0.9%), where the percentages are of those energies' mean size. ", "method": "Plane-wave PAW DFT in our DFT code. rev-vdW-DF2 made the structures and vibrations, from starts that learned potentials proposed, and r²SCAN+rVV10, optB88-vdW and RPBE are single points on those structures. optB88-vdW is close kin to rev-vdW-DF2, so their agreement shows little. RPBE has no dispersion, so it binds large fragments too weakly, to the slab and to each other. A star marks what is adsorbed. Energies are electronic, with no zero-point energy unless they say so. PET-MAD ran with D3 dispersion. The slab is Mo100, with its lowest 50 atoms held, in a cell of 1.75 nm² by 27.5 Å, with a dipole correction. Its k-mesh is 2×2 shifted for structures and 3×3 for energies, which are extrapolated from a Gaussian smearing of 0.2 eV. Each energy had a search for lower electronic states. rev-vdW-DF2's also tested for a magnet, and the other methods have spin only where it found one. In a bond or a structure the slab's atoms are marked (s) and the layer's (l), and z is from the slab's highest atom under the layer alone. Atoms count as bonded within 1.22 times the sum of their covalent radii plus 0.1 Å, and hollows of different stacking aren't told apart. Wavenumbers are with the slab held still, so by the reduced mass the stretch of a bond to one of its atoms is too low, by up to about half where that atom is much the lighter. The layer is held still too, so the stretch of a heavy atom's bond to one of its light atoms can be several times too low. The layer's copies are spectators, and whatever the equation names is added to them. Every structure has that same count, which stay whole on the slab but are arranged anew, and its energy is taken against the layer alone, as its own search arranged it, which needn't be the lowest way. What is added can squeeze the spectators into the rest of a small cell, which can cost more than on a wide face at this coverage. Only a metal atom that is added, bare or in a complex, may bond to spectators, and not if one of its ligands is their like. Any other bond to one counts as another species, and so as another step. Whether such a layer would form, or last at a process's temperature, isn't tested here. Each reactant and product is at its lowest found, in a cell of its own with the whole layer. But MoO2(acac)2* was sought by landing the free molecule, so a lower form may lie behind a barrier. A path may pass through such a form, and the values still count from the given one.", "the_layer_alone_in_rev-vdW-DF2": {"copies_by_their_bonds": {"C to 1 Mo; C to 3 Mo; H to 1 Mo": 3, "C to 1 Mo; C to 3 Mo; H to 1 Mo (×2)": 2, "C to 1 Mo; C to 3 Mo; H to 1 Mo (×3)": 1}}, "search": "The learned potential PET-MAD began 18 scans and 40 guesses with the bonds half made, tried tops in 64 further arrangements of the spectators, and refined the lowest. DFT tried 3 of its lowest paths, and a lower one may exist. Moves between sites, of the spectators too, are taken to be faster than the step.", "known_errors": ["Against 15 barriers of small molecules on Ru, Rh, Ir and NiAl, derived from measurements (three are those of functionals that match molecular beams, one of them RPBE), the mean absolute error was 0.41 eV (46% of the mean size) in rev-vdW-DF2, 0.50 (55%) in r²SCAN+rVV10, 0.35 (39%) in optB88-vdW and 0.16 (18%) in RPBE. On average rev-vdW-DF2 put the 7 from the gas 0.56 eV (77%) too low, the 5 splittings on the surface 0.29 eV (31%) too low and the 3 recombinations 0.28 eV (22%) too high. In rev-vdW-DF2, 29 differences between them of over 0.2 eV (0.87 on average) were 58% off, and 86% had the right sign. So rev-vdW-DF2 missed our pass mark (0.2 eV and 25%, with differences under 50% off and 85% right in sign). RPBE met it. Trends between faces are barely tested. No measured case had a halogen, a precursor or a large ligand, or was on Mo or a silicide.", "In all 26 whole reactions that were checked against tabulated enthalpies (of metal halides, carbonyls and RuO₄), all four methods put the way from the gaseous precursor to the film too far uphill, by a mean 1.6 to 1.9 eV a molecule (47% to 57% of the mean size). Their spread doesn't show this error, and how it's shared among the steps is unknown.", "That check is of clean faces. Among spectators only two values were checked, water's binding among O on Ru and CO's barrier to burning among O on Rh (with 0.44 of a layer, against the measured 0.5), and the mean absolute error was 0.18 eV (20% of the mean size) in rev-vdW-DF2, 0.33 (37%) in r²SCAN+rVV10, 0.18 (21%) in optB88-vdW and 0.27 (30%) in RPBE. These are too few for a pass.", "A lower arrangement may exist. A fragment that is no step's reactant has seldom had such a start.", "Of 161 random states and tops on covered faces, a search twice as long from another seed found one lower by over 0.1 eV for 29 (18%), by 1.12 eV at most, and only a higher one for 25. It found one for 1 of the 2 that had none.", "In 14 random cases with no spin in the narrower cells, VASP's r²SCAN+rVV10 gave the saddles' heights over their two ends within 0.008 eV of this program's on average (1.0% of their mean size), and 0.04 eV at worst."], "outcome": "The top is a saddle that was converged on DFT's forces, with a negative curvature along its mode. DFT relaxations from its two sides gave the structures before and after it. Those could stop at 0.05 eV/Å, so either may be a shelf and no true minimum.", "top_above_the_reactants_eV": {"covered": {"rev-vdW-DF2": 0.69, "r²SCAN+rVV10": 0.76, "optB88-vdW": 0.66, "RPBE": 0.65, "range": "0.11 eV, 16% of their mean size (0.10 eV without RPBE)"}}, "top_above_the_free_molecule_eV": {"covered": {"rev-vdW-DF2": -4.35, "r²SCAN+rVV10": -4.97, "optB88-vdW": -4.53, "RPBE": -0.26, "range": "4.71 eV, 134% of their mean size (0.62 eV without RPBE)", "signs": "agree"}, "clean": {"rev-vdW-DF2": -5.81, "r²SCAN+rVV10": -6.43, "optB88-vdW": -5.75, "RPBE": -2.28}}, "rise_of_the_top_from_the_clean_face_eV": {"rev-vdW-DF2": 1.46, "r²SCAN+rVV10": 1.46, "optB88-vdW": 1.23, "RPBE": 2.02, "range": "0.79 eV, 51% of their mean size (0.23 eV without RPBE)", "signs": "agree"}, "entrance": "PET-MAD pressed the molecule through the layer onto the slab and lifted it off in several ways, and DFT relaxed only the highest point of the lowest one or two, with the height of its centre held and springs that keep its bonds from stretching far, which can raise it. A point whose layer then moved by over 0.8 Å is passed over, so the easiest way in may be lower. It lay 3.6 Å from the slab, and at -0.56 eV against the free molecule in rev-vdW-DF2. So no clear barrier over the gas was seen, but the potential may hide one further in. The layer moved by up to 0.3 Å in that relaxation, so a point further in may lie higher.", "rates": {"about": "By transition-state theory, at kT/h over the highest in free energy of the top and the two sides, with no tunnelling, diffusion or count of equivalent paths. Where two fragments meet, a constant is per site, and is to be multiplied by both coverages. The adsorbate's atoms vibrate harmonically on a rigid slab, with imaginary modes and those under 50 cm⁻¹ raised to that, which understates the entropy of what is loosely bound. They leave out the layer's own vibrations and the entropy of its arrangements. The products apart have no energy here, so no rise to them is counted.", "°C": [200, 300, 400], "forward": {"rev-vdW-DF2_zero_point_change_to_the_top_eV": -0.02, "rev-vdW-DF2_prefactor_over_the_top_at_300_°C_per_s": "6.4e+12", "log10_rate_constant_per_s": {"rev-vdW-DF2": [5.7, 6.9, 7.8], "r²SCAN+rVV10": [4.9, 6.3, 7.3], "optB88-vdW": [6.0, 7.2, 8.1], "RPBE": [6.1, 7.3, 8.2], "range": [1.2, 1.0, 0.9], "range_without_RPBE": [1.1, 0.9, 0.8]}}, "from_the_gas": {"about": "Of an ideal gas that is trapped at every collision, and then either leaves or takes this step, on 15 sites a nm². It assumes a free way to where the path begins, which may be a ready hole in the layer, so the real chance may be orders of magnitude lower.", "collisions_per_site_and_s_at_10_Pa": [4500.0, 4100.0, 3700.0], "log10_chance_per_collision_if_the_way_in_is_free": {"rev-vdW-DF2": [0.0, 0.0, 0.0], "r²SCAN+rVV10": [0.0, 0.0, 0.0], "optB88-vdW": [0.0, 0.0, 0.0], "RPBE": [-6.6, -7.1, -7.5], "range": [6.6, 7.1, 7.5], "range_without_RPBE": [0.0, 0.0, 0.0]}}}, "in_rev-vdW-DF2": {"apart": {"MoO2(acac)2*": "Mo to 4 Mo; C to 1 Mo (×2); C to 3 Mo; H to 1 Mo; O to 1 Mo; O to 3 Mo (×2)"}, "along_the_path": {"before": {"eV_against_the_top_on_the_structures_mesh": -0.68, "parting_Mo1–O30_Å": 2.17, "bonded": "Mo to 4 Mo; C to 1 Mo (×2); C to 3 Mo; H to 1 Mo; O to 1 Mo; O to 3 Mo (×2)"}, "top": {"eV_against_the_top_on_the_structures_mesh": 0.0, "parting_Mo1–O30_Å": 3.07, "bonded": "Mo to 4 Mo; C to 1 Mo (×2); C to 3 Mo; H to 1 Mo; O to 1 Mo; O to 3 Mo (×2)"}, "after": {"eV_against_the_top_on_the_structures_mesh": -0.78, "parting_Mo1–O30_Å": 3.56, "bonded": "Mo to 4 Mo; C to 1 Mo (×2); C to 3 Mo; H to 1 Mo; O to 1 Mo; O to 3 Mo (×2)"}}, "at_the_top": {"bonds_to_the_slab_Å": {"Mo1–Mo(s)": [2.65, 2.87, 2.97, 3.02], "C8–Mo(s)": [2.32], "C10–Mo(s)": [2.4, 2.53, 2.62], "C11–Mo(s)": [2.56], "H13–Mo(s)": [2.07], "O15–Mo(s)": [2.06], "O30–Mo(s)": [1.98, 2.02, 2.33], "O31–Mo(s)": [2.04, 2.1, 2.13]}, "own_bonds_Å": {"C2–C6": 1.51, "Mo1–O7": 2.09, "C6–O7": 1.28, "C6–C8": 1.41, "C8–C10": 1.49, "C10–C11": 1.52, "C11–H13": 1.15, "Mo1–O15": 2.19, "C10–O15": 1.42, "C16–C20": 1.5, "Mo1–O21": 2.08, "C20–O21": 1.29, "C20–C22": 1.4, "C22–C24": 1.4, "C24–C25": 1.5, "Mo1–O29": 2.05, "C24–O29": 1.29, "Mo1–O31": 2.12}, "bader_charge_e": -2.84, "bader_charges_e": {"Mo1": 1.46, "C2": 0.01, "C6": 0.75, "O7": -1.12, "C8": -0.21, "C10": 0.21, "C11": -0.05, "O15": -1.06, "C16": 0.01, "C20": 0.73, "O21": -1.13, "C22": -0.05, "C24": 0.72, "C25": 0.02, "O29": -1.12, "O30": -1.09, "O31": -1.1}, "work_function_eV": {"the_layer_alone": 3.22, "with_it": 3.04}, "wavenumbers_cm-1": "186i 59 63 72 78 107 111 124 136 142 162 166 177 178 186 197 210 215 227 239 250 255 272 288 297 370 376 415 419 422 436 439 461 502 516 519 522 538 570 574 630 648 652 707 767 813 895 928 930 938 984 994 996 1004 1008 1012 1021 1038 1131 1172 1191 1267 1298 1335 1338 1341 1364 1370 1400 1401 1406 1416 1419 1422 1433 1460 1484 1504 1511 2341 2914 2932 2933 2958 2986 2987 2993 3027 3035 3037 3045 3097 3107", "to_the_nearest_spectators_Å": ["H9–H(l) 1.81", "O29–H(l) 2.33", "O30–H(l) 2.34"], "structure_Å": "Mo1 0.00 0.00 2.11; C2 1.47 3.62 4.05; H3 1.09 3.64 5.09; H4 2.48 3.18 4.09; H5 1.52 4.65 3.68; C6 0.56 2.76 3.21; O7 0.66 1.50 3.41; C8 -0.36 3.38 2.34; H9 -0.44 4.45 2.52; C10 -1.64 2.77 1.89; C11 -2.86 3.43 2.51; H12 -2.60 4.37 3.02; H13 -3.73 3.70 1.81; H14 -3.32 2.74 3.23; O15 -1.71 1.36 2.02; C16 -2.87 -2.29 4.53; H17 -3.44 -1.42 4.89; H18 -2.79 -3.04 5.33; H19 -3.45 -2.73 3.69; C20 -1.52 -1.86 4.02; O21 -1.53 -0.83 3.25; C22 -0.37 -2.58 4.37; H23 -0.49 -3.43 5.04; C24 0.92 -2.24 3.96; C25 2.11 -2.99 4.49; H26 2.79 -3.22 3.66; H27 1.83 -3.92 5.01; H28 2.68 -2.35 5.19; O29 1.22 -1.28 3.15; O30 0.53 -2.84 1.07; O31 1.92 0.28 1.26; Mo(s) 1.64 -1.45 0.10; Mo(s) 0.73 1.14 -0.16; Mo(s) -1.05 -1.56 -0.06; Mo(s) -1.96 0.96 0.02; Mo(s) -0.11 3.60 0.05; Mo(s) -2.84 3.54 -0.05; Mo(s) -0.22 -4.22 -0.14; Mo(s) 3.50 1.00 0.03; H(l) -0.30 6.25 2.55; H(l) 3.51 -0.96 2.90; H(l) -0.82 -4.51 2.00"}}, "notes": ["The two faces' tops are bound in unlike ways, so their difference includes a change of path."], "doubts": ["Some of these results are doubtful; see the notes after them."], "notes_on_the_results": {"doubts": ["In rev-vdW-DF2 1 of 4 starts of MoO2(acac)2* on the clean face didn't stay as they were. The lowest of those became MoO(acac)2* + O*, 0.04 eV below the given state, which may be short-lived."]}, "run_times": ["a search for a fragment's layers with the learned potential PET-MAD (233 atoms): 8,988 s on 16 vCPUs (AMD EPYC).", "anneals by molecular dynamics, and relaxations with a learned potential, and not DFT (142 atoms): 58 s on one shared H100.", "relaxations with a learned potential, and not DFT (142 atoms): 1 s on one shared H100.", "rev-vdW-DF2 relaxation of a slab in our DFT code, 4 runs (142 atoms): 191 to 238 s each on 16 vCPUs (AMD EPYC).", "rev-vdW-DF2 single point on a slab in our DFT code, with a search for lower electronic states, 2 runs (142 atoms): 90 to 806 s each on 16 vCPUs (AMD EPYC).", "a search for a fragment's poses with the learned potential PET-MAD (131 atoms): 2,301 s on 16 vCPUs (AMD EPYC).", "a search for a step's saddles with the learned potential PET-MAD, 2 runs (131 to 173 atoms): 2,551 to 3,504 s each on 16 vCPUs (AMD EPYC).", "a search for a fragment's poses among spectators with the learned potential PET-MAD (173 atoms): 3,095 s on 16 vCPUs (AMD EPYC).", "rev-vdW-DF2 search for a saddle and its ends in our DFT code, with the learned potential PET-MAD choosing the steps, 2 runs (173 atoms): 1,698 to 3,958 s each on 16 vCPUs (AMD EPYC).", "a run of our DFT code that needed more memory, 2 runs (142 to 173 atoms): 380 to 438 s each on 16 vCPUs (AMD EPYC).", "rev-vdW-DF2 single point on a slab in our DFT code, with a search for lower electronic states, 2 runs (142 to 173 atoms): 534 to 542 s each on 32 vCPUs (AMD EPYC, Intel Xeon).", "r²SCAN+rVV10 single point on a slab in our DFT code, with a search for lower electronic states, 2 runs (142 to 173 atoms): 502 to 596 s each on 16 vCPUs (AMD EPYC).", "optB88-vdW single point on a slab in our DFT code, with a search for lower electronic states, 2 runs (142 to 173 atoms): 176 to 216 s each on 16 vCPUs (AMD EPYC).", "RPBE single point on a slab in our DFT code, with a search for lower electronic states, 2 runs (142 to 173 atoms): 120 to 167 s each on 16 vCPUs (AMD EPYC).", "rev-vdW-DF2 force constants of an adsorbate by finite differences in our DFT code, 6 runs (173 atoms): 1,833 to 2,261 s each on 16 vCPUs (AMD EPYC)."]}